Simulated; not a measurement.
{"formula": "Sc8As3Se4S", "space_group": "R-3m", "property": "plasma frequency and Fermi velocity", "method": {"name": "r²SCAN", "program": "The DFT code and BoltzTraP2 26.3.1", "known_error": "In our tests on 28 metals, its plasma frequencies missed the measured ones by 13% in the median and were mostly too high, most of all in the magnets Fe and FeSn, at 1.7 and 2.6 times the measured."}, "notes": ["BoltzTraP2 interpolated the bands from 10425 irreducible k-points. The sums over the Fermi surface are at 300 K, without spin–orbit coupling. The plasma frequency is Drude's, unscreened. All electrons are taken to have one mean free path λ, which isn't calculated. Correlations that make electrons heavier are left out."], "structure": {"cell": {"a": 7.671, "c": 18.981}, "sites": [["Sc", "6c", 0, 0, 0.2452], ["Sc", "18h", 0.1651, 0.8349, 0.5773], ["As", "9d", 0.5, 0, 0.5], ["Se", "3a", 0, 0, 0], ["Se", "9e", 0.5, 0, 0], ["S", "3b", 0, 0, 0.5]], "relaxed_in": "r²SCAN", "starting_structure": "a calculated one from the Alexandria database"}, "values": {"plasma_frequency_eV": 3.86, "rms_fermi_velocity_1e5_m_per_s": 5.12, "resistivity_times_mean_free_path_1e-16_ohm_m2": 18.1, "lowest_plasma_frequency_eV": 3.31, "highest_plasma_frequency_eV": 4.1, "resistivity_times_mean_free_path_along_best_axis_1e-16_ohm_m2": 16.1, "resistivity_times_mean_free_path_along_worst_axis_1e-16_ohm_m2": 23.9}, "ground_state": {"method": "r²SCAN", "program": "dft", "energy_above_hull_meV_per_atom": 18, "magnetic_order": "none"}, "notes_on_the_results": {"notes": ["The plasma frequency is 4.10 eV in the ab plane and 3.31 along c, with a root mean square of 3.86. On their own k-mesh, these sums have 0.44 states per eV and atom at the Fermi level.", "The resistivity times λ is 16.1 × 10⁻¹⁶ Ω m² in the ab plane and 23.9 along c, with a harmonic mean of 18.1."]}, "run_times": {"this_property": ["r²SCAN single point with band energies, 21 runs (16 atoms, 5×5×5 k-mesh): from 9 s (bands at 32 k-points) to 1.7 min (bands at 1,489 k-points) on 16 vCPUs (AMD EPYC), summing to 21 min.", "BoltzTraP2, band interpolation and Boltzmann transport, 5 runs (16 atoms, 8 bands): from 3 s (189 irreducible k-points) to 12 s (1,313 irreducible k-points) on 4 vCPUs (AMD EPYC), summing to 28 s.", "BoltzTraP2, band interpolation and Boltzmann transport, 2 runs (16 atoms, 8 bands): 66 s (3,588 irreducible k-points) and 8.7 min (10,425 irreducible k-points) on 32 vCPUs (AMD EPYC).", "Together these used 11 vCPU-hours."]}}